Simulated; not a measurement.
{"formula": "Rb2SeS3", "space_group": "C2/c", "property": "electric field gradients and quadrupole couplings", "method": {"name": "r²SCAN+rVV10", "program": "dft", "known_error": "In our tests on 74 crystals, 83 quadrupole couplings of various elements lay typically 10% from the measured ones, and within 25% four times in five, though small ones can be far off."}, "notes": ["The gradients are for atoms at rest. Vzz is the tensor's principal value of largest size. A coupling is the size of eQVzz/h, for the isotope's tabulated quadrupole moment Q (Stone, IAEA, INDC(NDS)-0833, 2021). A site's number counts its element's sites in the structure's order.", "The remaining notes are on the crystal's structure and ground state.", "The gap in r²SCAN+rVV10 is typically 20 to 30% too narrow, by our tests."], "caution": "Some of these results are doubtful; see the notes after them.", "values": {"sites": {"Rb": {"Vzz_1e21_V_per_m2": -1.28, "asymmetry": 0.74, "Vzz_axis": "at 22° to its shortest bond (to S)", "isotope": "87Rb", "quadrupole_coupling_size_MHz": 4.13, "highest_NQR_line_MHz": 2.25}, "Se": {"Vzz_1e21_V_per_m2": -67.4, "asymmetry": 0.26}, "S1": {"Vzz_1e21_V_per_m2": 25.5, "asymmetry": 0.39, "isotope": "33S", "quadrupole_coupling_size_MHz": 42.8, "highest_NQR_line_MHz": 21.9}, "S2": {"Vzz_1e21_V_per_m2": 23.1, "asymmetry": 0.85, "isotope": "33S", "quadrupole_coupling_size_MHz": 38.8, "highest_NQR_line_MHz": 21.7}}}, "structure": {"cell": {"a": 11.374, "b": 6.278, "c": 10.906, "beta": 119.99}, "sites": [["Rb", "8f", 0.166, 0.157, 0.1141], ["Se", "4e", 0, 0.4533, 0.25], ["S", "4e", 0, 0.8032, 0.25], ["S", "8f", 0.176, 0.3306, 0.5106]], "relaxed_in": "r²SCAN+rVV10", "starting_structure": "a calculated one from the Alexandria database"}, "ground_state": {"method": "r²SCAN+rVV10", "program": "dft", "energy_above_hull_meV_per_atom": 54, "magnetic_order": "none"}, "notes_on_the_results": {"notes": ["Where the asymmetry is near 1, Vzz's sign and axis say little."]}, "run_times": {"this_property": ["r²SCAN+rVV10 single point with electric field gradients (12 atoms, 120 k-points): 17 s on 16 vCPUs (Intel Xeon)."]}}